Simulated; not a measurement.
{"property": "core-level binding energies and their shifts (XPS)", "surface": "α-cristobalite SiO₂(101) with 4.9 single silanols per nm²", "species": "What this step leaves on the surface.", "step": "Oxidant's insertion, on α-cristobalite SiO₂(101) with 4.9 single silanols per nm²: first SiH₂(NEt₂)₂ binds at O–H and loses NEt₂ as HNEt₂; and in this step N₂O puts one oxygen into the grafted atom's bond to H", "equation": "O–SiH₂(NEt₂)* + N₂O → O–SiH(NEt₂)(OH)* + N₂", "notation": "A star marks what is bound to the surface. The atoms before a grafted atom count the surface's hydrogens that its ligands have taken, and it may be bonded to more. NEt₂ is diethylamido.", "molecules": ["SiH₂(NEt₂)₂, bis(diethylamino)silane (BDEAS)", "N₂O, nitrous oxide"], "structure_from": "r²SCAN+rVV10 in our DFT code relaxed it, after a search with a learned potential. In that functional the step's energy is -4.25 eV, where a negative one is downhill. That doesn't show that the step occurs, and the product may have lower forms.", "series": ["Core levels after a step on α-cristobalite SiO₂(101) with 4.9 single silanols per nm²: first SiH₂(NEt₂)₂ binds at O–H and loses NEt₂ as HNEt₂; and in this step a molecule puts one oxygen into the grafted atom's bond to H, changing the molecule"], "slab": "The slab was cut from the bulk crystal, with two sheets of tetrahedra. Its lowest layers are held at the bulk's places, and their cut bonds are capped with H. Its top was annealed with the learned potential PET-MAD-S 1.6, and r²SCAN+rVV10 then chose among several forms. Here its cell has 65 O, 33 Si, 27 H, 4 C and N in all, on 1.63 nm², which makes 0.61 of the added species per nm².", "definition": "A binding energy is the energy that takes one electron out of that atom's core shell, with the other electrons relaxed and the nuclei held, as in the main line of an X-ray photoelectron spectrum (XPS). It counts from the clean face's vacuum level, with the substrate's own lines held where they are on the clean face, as spectra are aligned in practice. A measured spectrum counts from the sample's Fermi level, and so lies several eV lower, so it's the distances between the lines here, the substrate's included, that compare with one. A shift is this line less the other, so that a positive one is a higher binding energy. Its initial-state part is the change in the depth of the shell's Kohn–Sham level without a hole, and its final-state part is the rest, which is negative where the hole is better screened. Satellites, multiplets and vibrations are left out.", "method": "Plane-wave PAW DFT in VASP 6.6.1, in r²SCAN, HSE06 and PBEsol, all on that one structure, with a cutoff of 450 eV, real-space projectors, Gaussian smearing of 0.05 eV, the Γ point, and the Coulomb kernel cut off across the vacuum. The PAW files are O, Si_GW, H, C and N_GW. Each energy is the difference of two self-consistent total energies, with and without the hole (ΔSCF). The hole is spherical and has no spin, and the rest of the core is frozen. The runs have no spin. The electron leaves the slab. Our own classical correction turns the thin slab, with a hole in every cell, into a thick solid with one hole. It treats the hole as a charge in a layered dielectric (after Komsa and Pasquarello, Phys. Rev. Lett. 110, 095505, 2013), whose permittivity is the slab's own answer to a field in r²SCAN. With a hole the bands' fillings are held, with few or no empty bands, so VASP's warnings of too few bands and of their order are expected. The energy is minimised until a step gains under 3 meV, or for at most 16 steps (twice, if those still gain over 30), in PBEsol from the ground state's orbitals, and then in each other functional from the last one's. That aims at the state which grows out of the ground state, though where the hole pulls an empty level down, electrons can drift into it. Charges are Bader's, from critic2, and count the hole's own. They're only a rough guide to a shift, since a hole makes its atom's basin swell, and the border between two atoms of one element moves easily. So a species' gain of Bader electrons overstates what the hole draws from the slab, most of all where its atom is bonded to the surface. A bond here is a distance within about 0.4 Å of the sum of two covalent radii. For H that is 0.3 Å, so a line's fragment may be named without an H that bridges to the surface.", "scale": "The calculation gives only differences, so each functional is made to match one measured line of each element, which no shift depends on: Si 2p3/2 at 107.1 eV in SiH4 gas (our estimate from the 107.3 eV that Ozaki et al., 2016 give for Si 2p, which we take for the doublet's centre); O 1s at 539.9 eV in H2O gas (as given by Ozaki et al., 2016); N 1s at 405.52 eV in NH3 gas (as given by Jana and Herbert, 2023); C 1s at 290.84 eV in CH4 gas (as given by Wang and Chong, 2025).", "known_errors": "Our lab check was on OH, water and small molecules on oxides, half of them on TiO₂. r²SCAN missed 14 measured shifts between two lines of one element in one sample by 0.30 eV on average, or 11% of their mean size (HSE06 by 0.31 eV and PBEsol by 0.29 eV), and by 1.1 at most, and had the right sign in 14 of the 14 of 0.2 eV or more. It missed 4 distances between lines of unlike elements by 0.34 eV on average, or 0.16% (HSE06 by 0.26 eV and PBEsol by 0.53 eV), and by 0.5 at most. That met our own marks. It had no case like this one, with such a species on this sort of substrate, so these values' errors may be larger. On the molecules by which we chose the PAW files, r²SCAN's shifts differed on average from those of all-electron PySCF, whose whole core relaxes, by 0.18 eV for Si (7%; 6 molecules; 0.11 eV in the final-state part alone), 0.03 eV for O (2%; 8 molecules; 0.05 eV in the final-state part alone), 0.04 eV for N (1%; 8 molecules; 0.02 eV in the final-state part alone) and 0.05 eV for C (1%; 10 molecules; 0.03 eV in the final-state part alone). In tests on a few insulators and semiconductors, a line moved by 0.03 eV on average and 0.16 at most with the holes twice as far apart, at the same coverage (21 holes, in PBEsol); by 0.03 eV on average and 0.10 at most with a thicker slab (9 holes, in PBEsol); by 0.01 eV on average and 0.08 at most with a finer k-mesh (15 holes, in PBEsol); by 0.03 eV on average and 0.13 at most with a cutoff of 600 eV and exact projectors (9 holes, in r²SCAN). Between our thin slabs of one compound, the distance of the substrate's own lines from each other varies by up to about 0.4 eV (0.7 in SrTiO₃). No shift of a surface species from a free molecule was checked against measurements, and such a one also has the error of the face's vacuum level. The lines are for this coverage, and include the field of the species in the other cells. In three PBEsol tests outside metals, a quarter of the coverage moved a line by 0.14 to 0.37 eV, or 14 to 27% of the species' change to the vacuum level. A line also depends on its structure: bonds 0.02 Å shorter moved one molecule's Hf 4f by 0.22 eV.", "substrate": {"about": "Its own lines are of a hole on one atom near the clean slab's middle, which is only 4 Å under its outermost atoms, moved by their initial-state shifts to the mean of that element's atoms there.", "binding_energy_eV": {"Si 2p3/2": {"r²SCAN": 108.64, "HSE06": 108.69, "PBEsol": 108.4}, "O 1s": {"r²SCAN": 537.97, "HSE06": 537.95, "PBEsol": 537.94}}, "electronic_permittivity_in_the_slab's_middle_in_r²SCAN": 2.2, "change_of_the_vacuum_level_from_the_clean_face's_in_r²SCAN_eV": -0.33}, "lines": [{"line": "Si 2p3/2", "atom": "Si1", "which_is": "Si in C4H12NOSi, bonded to H, O and N, and to O of the surface", "atoms_like_it_with_itself": 1, "bond_lengths_ang": {"H": [1.48], "O": [1.64], "N": [1.72], "surface O": [1.62]}, "height_over_the_clean_face's_outermost_heavy_atom_ang": 1.4, "binding_energy_eV": {"r²SCAN": 107.56, "HSE06": 107.61, "PBEsol": 107.42}, "shifts": [{"from": "the substrate's own line", "eV": {"r²SCAN": -1.08, "HSE06": -1.08, "PBEsol": -0.98}, "initial-state_part_in_r²SCAN_eV": -0.99, "final-state_part_in_r²SCAN_eV": -0.09}, {"from": "free SiH2(NEt2)2's Si bonded to 2 H and 2 N", "eV": {"r²SCAN": 1.44, "HSE06": 1.45, "PBEsol": 1.36}, "initial-state_part_in_r²SCAN_eV": 1.68, "final-state_part_in_r²SCAN_eV": -0.24}], "in_r²SCAN": {"bader_charge_without_and_with_the_hole_e": [3.04, 2.93], "species'_gain_of_bader_electrons_with_the_hole": 0.22, "correction_for_the_hole's_images_already_included_eV": 2.22}}, {"line": "O 1s", "atom": "O2", "which_is": "O in C4H12NOSi, bonded to H and Si", "atoms_like_it_with_itself": 1, "bond_lengths_ang": {"H": [0.97], "Si": [1.64]}, "hydrogen_bonds": ["accepted from O, 1.79 Å from the H", "donated to O, 1.90 Å from the H"], "height_over_the_clean_face's_outermost_heavy_atom_ang": 1.1, "binding_energy_eV": {"r²SCAN": 538.22, "HSE06": 538.2, "PBEsol": 538.2}, "shifts": [{"from": "the substrate's own line", "eV": {"r²SCAN": 0.24, "HSE06": 0.25, "PBEsol": 0.26}, "initial-state_part_in_r²SCAN_eV": -0.03, "final-state_part_in_r²SCAN_eV": 0.27}, {"from": "free N2O's O bonded to N", "eV": {"r²SCAN": -3.59, "HSE06": -3.49, "PBEsol": -3.62}, "initial-state_part_in_r²SCAN_eV": -2.19, "final-state_part_in_r²SCAN_eV": -1.4}], "in_r²SCAN": {"bader_charge_without_and_with_the_hole_e": [-1.49, -0.87], "species'_gain_of_bader_electrons_with_the_hole": 0.13, "correction_for_the_hole's_images_already_included_eV": 2.18}}, {"line": "N 1s", "atom": "N3", "which_is": "N in C4H12NOSi, bonded to 2 C and Si", "atoms_like_it_with_itself": 1, "bond_lengths_ang": {"C": [1.48, 1.48], "Si": [1.72]}, "hydrogen_bonds": ["accepted from O, 2.11 Å from the H"], "height_over_the_clean_face's_outermost_heavy_atom_ang": 1.8, "binding_energy_eV": {"r²SCAN": 403.99, "HSE06": 404.06, "PBEsol": 404.15}, "shifts": [{"from": "free SiH2(NEt2)2's N bonded to 2 C and Si", "eV": {"r²SCAN": 0.46, "HSE06": 0.49, "PBEsol": 0.45}, "initial-state_part_in_r²SCAN_eV": 1.01, "final-state_part_in_r²SCAN_eV": -0.55}], "in_r²SCAN": {"bader_charge_without_and_with_the_hole_e": [-1.54, -1.32], "species'_gain_of_bader_electrons_with_the_hole": 0.11, "correction_for_the_hole's_images_already_included_eV": 2.27}}, {"line": "C 1s", "atom": "C4", "which_is": "C in C4H12NOSi, bonded to 2 H, N and C", "atoms_like_it_with_itself": 2, "bond_lengths_ang": {"H": [1.09, 1.09], "N": [1.48], "C": [1.52]}, "height_over_the_clean_face's_outermost_heavy_atom_ang": 1.7, "binding_energy_eV": {"r²SCAN": 290.97, "HSE06": 291.02, "PBEsol": 290.98}, "shifts": [{"from": "free SiH2(NEt2)2's C bonded to 2 H, N and C", "eV": {"r²SCAN": -0.19, "HSE06": -0.18, "PBEsol": -0.21}, "initial-state_part_in_r²SCAN_eV": 0.41, "final-state_part_in_r²SCAN_eV": -0.6}], "in_r²SCAN": {"bader_charge_without_and_with_the_hole_e": [0.34, -0.74], "species'_gain_of_bader_electrons_with_the_hole": 0.07, "range_of_the_like_atoms'_initial-state_shifts_from_this_one_eV": [0.0, 0.27], "correction_for_the_hole's_images_already_included_eV": 2.26}}, {"line": "C 1s", "atom": "C5", "which_is": "C in C4H12NOSi, bonded to 3 H and C", "atoms_like_it_with_itself": 2, "bond_lengths_ang": {"H": [1.09, 1.09, 1.09], "C": [1.52]}, "height_over_the_clean_face's_outermost_heavy_atom_ang": 2.7, "binding_energy_eV": {"r²SCAN": 290.24, "HSE06": 290.27, "PBEsol": 290.25}, "shifts": [{"from": "free SiH2(NEt2)2's C bonded to 3 H and C", "eV": {"r²SCAN": 0.04, "HSE06": 0.06, "PBEsol": 0.02}, "initial-state_part_in_r²SCAN_eV": 0.47, "final-state_part_in_r²SCAN_eV": -0.43}], "in_r²SCAN": {"bader_charge_without_and_with_the_hole_e": [0.02, -1.09], "species'_gain_of_bader_electrons_with_the_hole": 0.06, "correction_for_the_hole's_images_already_included_eV": 2.33}}, {"line": "O 1s", "atom": "O6", "which_is": "surface O bonded to Si, and to Si of the species", "atoms_like_it_with_itself": 1, "bond_lengths_ang": {"Si": [1.6], "species Si": [1.62]}, "height_over_the_clean_face's_outermost_heavy_atom_ang": 0.1, "binding_energy_eV": {"r²SCAN": 537.86, "HSE06": 537.82, "PBEsol": 537.87}, "shifts": [{"from": "the substrate's own line", "eV": {"r²SCAN": -0.11, "HSE06": -0.13, "PBEsol": -0.08}, "initial-state_part_in_r²SCAN_eV": -0.12, "final-state_part_in_r²SCAN_eV": 0.01}], "in_r²SCAN": {"bader_charge_without_and_with_the_hole_e": [-1.63, -0.91], "correction_for_the_hole's_images_already_included_eV": 2.11}}], "agreement_of_the_functionals": {"shifts_whose_sign_they_agree_on": 6, "shifts_whose_sign_they_disagree_on": 0, "other_shifts_within_0.1_eV_of_zero_in_one_or_more": 2, "their_mean_span": "0.06 eV, or 7% of the shifts' mean size"}, "clean_face's_top_atoms'_binding_energies_in_r²SCAN_eV": ["O bonded to H and Si, 0.3 Å deep: 538.52", "Si bonded to 4 O, 1.4 Å deep: 108.74", "O bonded to 2 Si, 1.3 Å deep: 538.13", "Si bonded to 4 O, 1.8 Å deep: 108.64", "O bonded to 2 Si, 1.9 Å deep: 538.04", "Si bonded to 4 O, 2.3 Å deep: 108.73", "O bonded to 2 Si, 2.9 Å deep: 537.98", "Si bonded to 4 O, 2.9 Å deep: 108.63"], "structure": {"about": "In Å, with z along the outward normal. The atoms with lines are numbered, and the rest of the species and the slab's nearest atoms follow.", "cell_ang": [[12.857, 0.0, 0.0], [-2.052, 12.692, 0.0], [0.0, 0.0, 22.0]], "atoms": ["Si1 0.00 0.00 0.00", "O2 -1.29 -0.97 -0.30", "N3 1.38 -0.96 0.36", "C4 2.70 -0.30 0.27", "C5 1.98 -3.20 1.31", "O6 0.40 0.90 -1.29", "H -0.47 0.90 1.07", "H -1.06 -1.75 -0.85", "C 2.88 0.88 1.22", "C 1.26 -1.88 1.51", "H 2.70 0.60 2.26", "H 2.20 1.70 0.97", "H 3.90 1.27 1.15", "H 2.84 0.04 -0.76", "H 3.47 -1.05 0.45", "H 1.62 -1.39 2.42", "H 0.19 -2.07 1.68", "H 1.55 -3.76 0.48", "H 3.04 -3.05 1.11", "H 1.90 -3.81 2.21", "Si 0.56 1.48 -2.77", "H -2.62 -0.08 -1.10", "O 0.29 -2.81 -1.66", "H 1.00 -2.32 -1.21", "O 4.10 -2.59 -1.41", "O 1.81 2.50 -2.74", "O 2.96 -0.94 -3.15", "O -0.79 2.27 -3.17", "O 0.78 0.29 -3.86", "O -3.17 0.42 -1.74", "O -2.47 -1.65 -3.26", "H 4.11 -3.56 -1.44", "Si 4.28 -1.81 -2.82", "Si 0.35 -3.42 -3.17", "O -1.15 -3.84 -3.58", "O 5.54 -0.79 -2.74", "Si -2.62 -3.19 -3.71", "Si -3.31 -0.26 -3.20"]}, "run_times": ["the ground state of a slab in VASP, in PBEsol and then r²SCAN and then HSE06, with its answer to a field (130 atoms): 1,347 s on 16 vCPUs (AMD EPYC).", "a core hole of a slab in VASP, in PBEsol and then r²SCAN and then HSE06, 6 runs (130 atoms): 505 to 655 s each on 16 vCPUs (AMD EPYC, Intel Xeon)."]}